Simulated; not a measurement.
{"formula": "La2MgCoSb", "space_group": "P4/mmm", "property": "Bader charges", "method": {"name": "r²SCAN+rVV10, with Bader's analysis of the density", "program": "our DFT code", "known_error": "In our tests on over 100 crystals, our DFT code's and VASP's mean charges of an element differed by 0.01 e in the median, and by about 0.3 e at most, in perchlorates, where our DFT code's match a calculation with all the electrons."}, "notes": ["A Bader charge is not an oxidation state: in a salt it's usually smaller, and in an alloy it also counts how the atoms share the space.", "Our own script averages the atoms' charges, and gives any maximum of the density on a bond between two like atoms of a non-metal or metalloid to those atoms.", "Electrons between the atoms, as in an electride, count as an atom's unless the density has a maximum there.", "The values leave out spin–orbit coupling.", "The remaining notes are on the crystal's structure and ground state.", "r²SCAN puts the magnetic metals Cr, Fe and Co too low in energy beside many of their compounds, so one that has been made can seem unstable, most of all where that element is among its competing phases."], "values": {"mean_charges_e": {"La": 1.16, "Mg": 1.4, "Co": -1.98, "Sb": -1.73}, "mean_basin_volumes_Å3": {"La": 24.3, "Mg": 8.8, "Co": 26.4, "Sb": 46.4}}, "structure": {"cell": {"a": 5.133, "c": 4.942}, "sites": [["La", "2e", 0, 0.5, 0.5], ["Mg", "1a", 0, 0, 0], ["Co", "1b", 0, 0, 0.5], ["Sb", "1c", 0.5, 0.5, 0]], "relaxed_in": "r²SCAN+rVV10", "starting_structure": "a calculated one from the Alexandria database"}, "ground_state": {"method": "r²SCAN+rVV10", "program": "our DFT code", "energy_above_hull_meV_per_atom": 143, "magnetic_order": "none"}, "run_times": {"this_property": ["Our DFT code, r²SCAN+rVV10 single point with Bader charges (5 atoms, 686 k-points): 23 s on 4 vCPUs (AMD EPYC)."]}}